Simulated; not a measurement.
{"formula": "SrRh2SnBi", "space_group": "P4/nmm", "property": "Mössbauer parameters", "of": {"nucleus": "119Sn"}, "method": {"name": "r²SCAN", "program": "dft", "known_error": "In our tests its isomer shifts missed 27 measured ones by 0.12 mm/s on average, and its splittings were typically a quarter off, and too large for tin(II)."}, "notes": ["The parameters are for atoms at rest. Velocities are for the γ ray of 23.87 keV. The splitting has the sign of eQVzz, for the excited level's tabulated quadrupole moment Q of −132 mb (Stone, IAEA, INDC(NDS)-0833, 2021).", "The isomer shift is against CaSnO₃ or SnO₂, from the density at the nucleus by a straight line that is fitted to the measured shifts of 27 sites. How well it ranks similar crystals hasn't been tested.", "Spin–orbit coupling is left out, which can move the gradients at and beside Sn and Bi. In our tests it moved some heavy elements' by next to nothing, and Bi's in Bi₂Se₃ by over half."], "values": {"sites": {"Sn": {"isomer_shift_mm_per_s": 1.69, "quadrupole_splitting_mm_per_s": 0.88, "Vzz_1e21_V_per_m2": -10.6, "asymmetry": 0, "Vzz_axis": "along c"}}}, "structure": {"origin_choice": 2, "cell": {"a": 4.523, "c": 11.211}, "sites": [["Sr", "2c", 0.25, 0.25, 0.2539], ["Rh", "2a", 0.75, 0.25, 0], ["Rh", "2c", 0.25, 0.25, 0.6251], ["Sn", "2b", 0.75, 0.25, 0.5], ["Bi", "2c", 0.25, 0.25, 0.8668]], "relaxed_in": "r²SCAN", "starting_structure": "a calculated one from the Open Quantum Materials Database"}, "ground_state": {"method": "r²SCAN", "program": "dft", "energy_above_hull_meV_per_atom": 56, "magnetic_order": "none"}, "notes_on_the_results": {"notes": ["By Löwdin's projections, Sn's valence shell holds 1.30 s and 2.66 p electrons, of which the p orbital along the axis of Vzz holds 1.02 electrons, and the two across it 0.82 each on average. These counts move charge from anions to cations, so they compare only between sites with like neighbours, and to about 0.03 electron. In our tests an imbalance of under 0.2 electron followed the gradient poorly. In a few test crystals an s electron was worth about +3.6 mm/s of shift, and a p electron −0.4."]}, "run_times": {"this_property": ["r²SCAN single point with electric field gradients (10 atoms, 1,620 k-points): 16 s on 16 vCPUs (AMD EPYC).", "r²SCAN single point with electric field gradients (10 atoms, 784 k-points): 36 s on 4 vCPUs (AMD EPYC).", "r²SCAN single point (10 atoms, 512 k-points): 36 s on 4 vCPUs (AMD EPYC).", "Together these used 9.1 vCPU-minutes."]}}